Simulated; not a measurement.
{"formula": "Li5TaO5", "space_group": "C2/m", "property": "point defect", "of": {"defect": "Tm on Li's site", "site": ["Li", "4i", 0.2856, 0, 0.1535]}, "method": {"name": "r²SCAN supercell at one k-point, searched from several starting structures in PBEsol, relaxed in VASP, given its energies by single points in our DFT code, corrected for its size, and set against HSE06's band edges, with the 4f electrons of Tm held in the core, as many as Tm³⁺ has", "program": "VASP 6.6.1 for the supercells' structures, with our DFT code for their energies, our DFT code for the band edges and the permittivity, and pydefect 0.10.1 for the correction", "known_error": "This sort of defect wasn't checked systematically, but donors' levels deeper than 0.1 eV were 0.4 eV from measured ones on average, and anion vacancies' 0.6 eV; any level at which the 4f shell of Tm gains or loses an electron is missing, and so is any charge that needs one; formation energies were 0.5 eV off for Schottky and Frenkel pairs, nearly all in halides, and a like calculation of neutral oxygen vacancies was 0.8 eV off. All those tests but the oxygen vacancies' had VASP's energies for the supercells, and not our DFT code's. The cells weren't relaxed again in our DFT code, which would usually change the energies only slightly. A capture's relaxation and emission peak are more sensitive to that."}, "notes": ["Charges from +2 to 0 were calculated, in a supercell of 88 atoms whose images lie 9.7 Å apart. There, at one mean-value k-point, away from Γ, VASP relaxed twelve defect structures with PBEsol, and then, with r²SCAN, the best at each charge that the defect held. A relaxation stops, often at its first step in the second functional, once it is predicted to gain under 4 meV more in the first or 8 meV in the second, and that gain is counted. One that runs out of steps may have up to 50 meV left. The size correction (after Kumagai and Oba) uses a static permittivity of 12 to 33 by axis. Of three sites it is on the one that is lowest at a charge of +2, by 0.55 and 0.96 eV in PBEsol. Its other charges were started only there, and on another site its levels may differ.", "Only the nearest neighbours are listed, so longer bonds may be left out. In such a compound of Ta, HSE06's gap may be too wide as well as too narrow, and the levels' depths err with it. The edges' error also passes into the formation energies of charged states, and of those with a shallow or localised carrier.", "The remaining notes are on the crystal's structure and ground state.", "In a wide-gap oxide of Ti, V, Nb, Ta, Mo or W, the gap in r²SCAN is typically 0 to 15% below the measured edge of absorption, by our tests."], "caution": "Some of these results are doubtful; see the notes after them.", "values": {"host_band_gap_eV": 5.37, "stable_charges": [2, 1, 0], "further_charges_may_be_stable": true, "transition_levels": [{"charges": "+2/+1", "above_valence_band_eV": 4.38, "below_conduction_band_eV": 0.98}, {"charges": "+1/0", "above_valence_band_eV": null, "below_conduction_band_eV": null}], "formation_energy_with_fermi_level_at_valence_band_top_eV": {"+2": -6.17, "+1": -1.78, "0": 3.51}, "formation_energy_with_fermi_level_in_mid_gap_eV": -0.8, "growth_for_these_energies": {"favours_the_defect": "most", "chemical_potentials_from_elements_at_0_K_eV": {"Tm": -2.35, "Li": -0.38}, "in_equilibrium_with": ["elemental Ta", "solid Li₂O from the Materials Project", "solid Li₈Ta₂O₉ (structure by analogy)", "solid LiTmO₂ (structure by analogy)"]}, "unpaired_electrons_outside_4f_shells": {"+2": 0, "+1": 1, "0": 0}, "capture_of_a_carrier": {"charge_before": 1, "captures": "hole", "zero_phonon_line_eV": 4.39, "relaxation_energy_eV": 1.2, "mean_phonon_energy_meV": 65, "huang_rhys_factor": null, "classical_barrier_to_nonradiative_capture_eV": null, "emission_peak_if_radiative_eV": 3.19, "emission_width_at_300_K_eV": 0.71}}, "structure": {"cell": {"a": 9.709, "b": 3.993, "c": 5.794, "beta": 108.64}, "sites": [["Li", "2a", 0, 0, 0], ["Li", "4i", 0.2856, 0, 0.1535], ["Li", "4i", 0.3081, 0, 0.6393], ["Ta", "2c", 0, 0, 0.5], ["O", "2d", 0, 0.5, 0.5], ["O", "4i", 0.1459, 0, 0.3265], ["O", "4i", 0.1569, 0, 0.8177]], "relaxed_in": "r²SCAN", "starting_structure": "a calculated one from the Materials Project"}, "ground_state": {"method": "r²SCAN", "program": "our DFT code", "energy_above_hull_meV_per_atom": 4, "magnetic_order": "none"}, "notes_on_the_results": {"notes": ["Aligned by the mean electrostatic potential, HSE06's valence-band top lies 0.76 eV below r²SCAN's, and its conduction-band bottom 0.30 eV above r²SCAN's, whose gap is 4.31 eV with the supercell's settings. These values leave out spin–orbit coupling, which narrows the ground state's gap by 0.05 eV. Unless it is said below, a deep level stays put while those edges move, so its depth changes by that edge's shift.", "The formation energies and levels are from single points in our DFT code with r²SCAN, at the same k-point, on the structures that VASP relaxed: the perfect cell's and the defect's at charges of +2, +1 and 0. The elements' energies are our DFT code's too, as the chemical potentials are. The structures, the spins, the orbitals that decide which states count and the relaxation that follows a capture are VASP's. So are r²SCAN's own gap and band edges above, and the energy by which the perfect crystal traps a carrier, which therefore compares only roughly with the energies here. Our DFT code holds the 4f electrons of Tm in the core too, with an f projector that was set by agreement with VASP.", "It isn't clear whether one of its orbitals shifts with a band edge from r²SCAN to HSE06, which leaves its donor level and its acceptor level unsettled.", "At a charge of +2, it has 5 O at 2.05 to 2.24 Å, where Li had 5 O at 1.93 to 2.39 Å. At a charge of +1, with one unpaired electron and 50% of the atoms' spin on one Tm, it has 5 O at 2.06 to 2.26 Å, where Li had 5 O at 1.93 to 2.39 Å, and lies 0.3 Å off the site. At a charge of 0, it has 5 O at 2.08 to 2.28 Å, where Li had 5 O at 1.93 to 2.39 Å, and lies 0.3 Å off the site.", "These energies put the crystal 4 meV per atom above its competing phases of other formulas, which is within the functional's error, so it is taken as level with them, which narrows the chemical potentials' range or fixes them.", "At a charge of +1 the defect can capture a hole from the valence-band top, which frees 4.39 eV. The atoms then move, by 2.0 amu^½ Å in mass-weighted distance, and give 1.20 eV to phonons, so the emission peaks at 3.19 eV. Of that relaxation, 0.38 eV is the correction for the cell's size, mostly for the ions' polarisation beyond it. The motion and its forces are only those within the cell. By the forces that set off that motion, the phonons' mean energy is 65 meV. That makes the band 0.66 eV wide at half its height in the cold, and 0.71 eV at 300 K. The classical barrier to capture and the Huang–Rhys factor are too sensitive to the small forces that were left on the initial structure to be given. Any error in HSE06's gap passes into these energies. Stiff modes rule the phonons' mean energy, so a Huang–Rhys factor made from it would be a lower bound. This isn't the light of a transition within Tm's own d or f shells, which wasn't calculated. The hole is taken from its band's edge, though by this method it first traps itself in this crystal, by 0.81 eV, which would lower the zero-phonon line by as much. In our tests in GaN, this method's emission peaks were 0.15 to 0.9 eV too low.", "The 4f electrons of Tm are held in the core, so any band edge, level or trapping that they would bring is left out. No run was made at a negative charge, since the search stops where PBEsol shows no level of the defect's own for more electrons, so such a state isn't ruled out.", "These numbers aren't settled, and are only for information. Counted from the valence-band top, the runs put the level (+1/0) at 5.29 eV.", "O₂ is taken as no richer than at 1000 K and 1 bar, and all else is at 0 K. With the Fermi level less than 3.08 eV above the valence-band top its energy is below zero, so it would form until it had pushed the Fermi level back.", "The remaining notes are on the crystal's structure and ground state.", "Learned potentials relaxed some other structures of this formula and put them higher, and DFT didn't calculate them, so one may still be lower."]}, "run_times": {"this_property": ["Our DFT code, r²SCAN single point, 2 runs: 6 s (11 atoms, 100 k-points) and 21 s (88 atoms, 1 k-point) on 4 vCPUs.", "Our DFT code, r²SCAN single point, 3 runs (88 atoms, 1 k-point): from 16 s (charged cell) to 24 s (spin-polarised, charged cell) on 16 vCPUs (Intel Xeon), summing to 56 s.", "Our DFT code, HSE06 single point with band energies (11 atoms, 50 k-points, bands at 5 k-points): 25 s on 16 vCPUs (AMD EPYC).", "Our DFT code, r²SCAN single point with band energies (11 atoms, 240 k-points, bands at 4 k-points): 8 s on 4 vCPUs (AMD EPYC).", "Our DFT code, r²SCAN DFPT Γ-point phonons, permittivity and Born charges with their ground state (11 atoms, 100 k-points, further k-points of its own for the field's response): 19 s on 16 vCPUs (AMD EPYC).", "pydefect, finite-size charge corrections, 11 runs: 2 to 4 s each on 4 vCPUs (AMD EPYC), summing to 29 s.", "Its runs, timed or not, include those on the perfect crystal, and any on an element, but not those behind its hull of competing phases."]}}